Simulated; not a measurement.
{"formula": "AgBi5Se8", "space_group": "F-43m", "property": "infrared spectrum", "method": {"name": "r²SCAN+rVV10, from the harmonic vibrations at Γ and the Born charges, with the response to a field in r²SCAN", "program": "dft", "known_error": "In our tests of r²SCAN on 200 measured infrared and Raman lines of 41 crystals, half of the frequencies were within 1.6% and nine in ten within 7%, soft ones worst, but no intensity was compared with a measurement."}, "notes": ["By symmetry, the optical modes are 3A1 + 3E, seen in Raman spectra alone; 7T2, seen in both Raman and infrared spectra; and 3T1, seen in neither.", "Only a few kinds of bond are examined in naming a mode's motion, so it may also stretch others.", "The lines are at their harmonic, transverse frequencies. Stability away from Γ wasn't calculated. Intensities are areas, averaged over directions and for a mole of the formula as it's written. A relative one has the largest as 100, and is null where symmetry forbids the line. Only the main shares of the kinetic energy are given.", "The values leave out spin–orbit coupling.", "The remaining notes are on the crystal's structure and ground state.", "r²SCAN+rVV10 puts Cu's and Ag's filled d levels too high, so such a compound's gap is typically 0.6 to 1.1 eV too narrow, and can close.", "With spin–orbit coupling a gap in r²SCAN+rVV10 is usually too narrow, so it needn't be nearer the real one than the gap without."], "structure": {"cell": {"a": 12.026}, "sites": [["Ag", "4a", 0, 0, 0], ["Bi", "4c", 0.25, 0.25, 0.25], ["Bi", "16e", 0.6299, 0.6299, 0.6299], ["Se", "16e", 0.3832, 0.3832, 0.3832], ["Se", "16e", 0.8711, 0.8711, 0.8711]], "relaxed_in": "r²SCAN+rVV10", "starting_structure": "a calculated one from the Alexandria database"}, "values": {"infrared_active_lines": 7, "strongest_line_cm-1": 153, "its_intensity_km_per_mol": 2243, "total_intensity_km_per_mol": 4116, "highest_polar_longitudinal_frequency_cm-1": 183, "lines": [{"frequency_cm-1": 27, "symmetry": "T1", "relative_intensity": null, "raman_active": false, "kinetic_energy": "Bi 77%, Se 23%"}, {"frequency_cm-1": 38, "symmetry": "T2", "relative_intensity": 0, "raman_active": true, "kinetic_energy": "Bi 57%, Se 28%"}, {"frequency_cm-1": 46, "symmetry": "E", "relative_intensity": null, "raman_active": true, "kinetic_energy": "Bi 90%"}, {"frequency_cm-1": 62, "symmetry": "T2", "relative_intensity": 0, "raman_active": true, "kinetic_energy": "Ag 57%, Bi 28%"}, {"frequency_cm-1": 86, "symmetry": "T1", "relative_intensity": null, "raman_active": false, "kinetic_energy": "Se 78%, Bi 22%", "motion": "stretches Bi–Se"}, {"frequency_cm-1": 87, "symmetry": "T2", "relative_intensity": 73, "raman_active": true, "kinetic_energy": "Se 63%, Bi 37%", "motion": "stretches Bi–Se"}, {"frequency_cm-1": 91, "symmetry": "E", "relative_intensity": null, "raman_active": true, "kinetic_energy": "Se 90%", "motion": "stretches Bi–Se"}, {"frequency_cm-1": 105, "symmetry": "T2", "relative_intensity": 6, "raman_active": true, "kinetic_energy": "Bi 67%, Ag 20%"}, {"frequency_cm-1": 108, "symmetry": "A1", "relative_intensity": null, "raman_active": true, "kinetic_energy": "Bi 79%, Se 21%"}, {"frequency_cm-1": 120, "symmetry": "T1", "relative_intensity": null, "raman_active": false, "kinetic_energy": "Se 99%"}, {"frequency_cm-1": 128, "symmetry": "E", "relative_intensity": null, "raman_active": true, "kinetic_energy": "Se 100%"}, {"frequency_cm-1": 137, "symmetry": "T2", "relative_intensity": 3, "raman_active": true, "kinetic_energy": "Se 95%"}, {"frequency_cm-1": 153, "symmetry": "T2", "relative_intensity": 100, "raman_active": true, "kinetic_energy": "Se 71%, Bi 29%", "motion": "stretches Bi–Se"}, {"frequency_cm-1": 171, "symmetry": "T2", "relative_intensity": 0, "raman_active": true, "kinetic_energy": "Se 80%, Bi 18%", "motion": "stretches Bi–Se"}, {"frequency_cm-1": 172, "symmetry": "A1", "relative_intensity": null, "raman_active": true, "kinetic_energy": "Se 80%, Bi 20%", "motion": "stretches Bi–Se"}, {"frequency_cm-1": 191, "symmetry": "A1", "relative_intensity": null, "raman_active": true, "kinetic_energy": "Se 98%", "motion": "stretches Bi–Se"}]}, "ground_state": {"method": "r²SCAN+rVV10", "program": "dft", "energy_above_hull_meV_per_atom": 69, "magnetic_order": "none"}, "notes_on_the_results": {"notes": ["The Born charges, as means over directions and each element's atoms, are 1.60 for Ag, 4.31 for Bi and −2.89 for Se. A line's dipole needn't follow from the mean Born charges, since their principal values run from 3.38 to 6.67 for Bi and from −4.29 to −2.28 for Se. A flat surface's strongest phonon polariton, at which the permittivity is −1, lies at 181 cm⁻¹."]}, "run_times": {"this_property": ["r²SCAN+rVV10 finite-difference Γ-point phonons with their ground state (14 atoms, 4×4×4 k-mesh): 4.0 min on 4 vCPUs (Intel Xeon 6975P-C).", "r²SCAN DFPT permittivity and Born charges with their ground state (14 atoms, 4×4×4 k-mesh, further k-points of its own for the field's response): 20 s on 16 vCPUs (AMD EPYC).", "Together these used 21 vCPU-minutes."]}}